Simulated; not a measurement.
{"formula": "W7Mo5", "space_group": "C2/m", "property": "Bader charges", "method": {"name": "r²SCAN, with Bader's analysis of the density", "program": "our DFT code", "known_error": "In our tests on over 100 crystals, our DFT code's and VASP's mean charges of an element differed by 0.01 e in the median, and by about 0.3 e at most, in perchlorates, where our DFT code's match a calculation with all the electrons."}, "notes": ["A Bader charge is not an oxidation state: in a salt it's usually smaller, and in an alloy it also counts how the atoms share the space.", "Our own script averages the atoms' charges, and gives any maximum of the density on a bond between two like atoms of a non-metal or metalloid to those atoms.", "Electrons between the atoms, as in an electride, count as an atom's unless the density has a maximum there.", "The values leave out spin–orbit coupling."], "values": {"mean_charges_e": {"W": -0.06, "Mo": 0.08}, "mean_basin_volumes_Å3": {"W": 16.3, "Mo": 15.1}}, "structure": {"cell": {"a": 13.415, "b": 3.161, "c": 8.941, "beta": 90.02}, "sites": [["W", "2a", 0, 0, 0], ["W", "4i", 0.1667, 0, 0.2496], ["W", "4i", 0.3333, 0, 0.4996], ["W", "4i", 0.4999, 0, 0.2503], ["Mo", "2c", 0, 0, 0.5], ["Mo", "4i", 0.1666, 0, 0.7502], ["Mo", "4i", 0.3333, 0, 1.0001]], "relaxed_in": "r²SCAN", "starting_structure": "a calculated one from the Alexandria database"}, "ground_state": {"method": "r²SCAN", "program": "our DFT code", "energy_above_hull_meV_per_atom": 6, "magnetic_order": "none"}, "run_times": {"this_property": ["Our DFT code, r²SCAN single point with Bader charges (12 atoms, 480 k-points): 25 s on 16 vCPUs (AMD EPYC)."]}}